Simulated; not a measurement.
{"formula": "Nd3Te4", "space_group": "I-43d", "property": "relaxed structure and ground state", "method": {"name": "BLYP", "program": "our DFT code", "in_general": "The crystal is relaxed with density functional theory in our DFT code, a plane-wave PAW code, using BLYP, a GGA functional, with spin. DFT starts from a learned potential's guess (PET-MAD or PET-OMat) where that lies near the starting structure, and from the starting structure too where the guess goes far. A few collinear magnetic orders are tried wherever a moment survives, and the relaxation keeps the starting symmetry unless such an order lowers it. All this is at 0 K, for perfectly ordered crystals, without zero-point energy, spin–orbit coupling, a Hubbard U or long-range dispersion forces.", "caveats": ["Holding 4f in the core can leave false steps in formation energy against La and Lu, which keep it in the valence. We haven't measured them in BLYP. A frozen 4f shell overstates the lanthanides' contraction. In our r²SCAN tests against measured cells, insulators' volumes were typically 2% too large with Pr or Nd and 1 to 2% too small with Dy to Tm, against 0.5% too large with Y, La or Lu.", "Our PAW files hold the 4f electrons of Nd in the core, as those of a trivalent ion, so its 4f moments and levels are left out unless a method treats that shell by name."]}, "notes": ["Nd is calculated as trivalent, with its 4f electrons held in the core, so their moment and levels are left out. Its PAW file is pslibrary's, regenerated by Quantum ESPRESSO 7.5's atomic code with an added f projector that was set by agreement with VASP.", "Holding 4f in the core can leave false steps in formation energy against La and Lu, which keep it in the valence. We haven't measured them in BLYP. A frozen 4f shell overstates the lanthanides' contraction. In our r²SCAN tests against measured cells, insulators' volumes were typically 2% too large with Pr or Nd and 1 to 2% too small with Dy to Tm, against 0.5% too large with Y, La or Lu."], "values": {"volume_Å3_per_atom": 33.49, "density_g_per_cm3": 6.68, "formation_energy_eV_per_atom": -1.394, "band_gap_eV": 0.0, "magnetic_order_without_4f_moments": "none"}, "structure": {"cell": {"a": 9.788}, "sites": [["Nd", "12a", 0.375, 0, 0.25], ["Te", "16c", 0.0711, 0.0711, 0.0711]], "relaxed_in": "BLYP", "starting_structure": "a measured one from the Crystallography Open Database", "before_relaxation": {"space_group": "I-43d", "cell": {"a": 9.43}, "sites": [["Nd", "12a", 0.375, 0, 0.25], ["Te", "16c", 0.083, 0.083, 0.083]]}}, "measured": ["Measured at an unlisted temperature: a = 9.430 Å (Inorganic Materials (USSR) 2, 1506, 1966; COD 1539507). The relaxed volume is 11.8% larger. In the measured cell, the relaxed fractional coordinates put every atom within 0.20 Å of its measured place."], "notes_on_the_results": {"notes": ["Relaxed Nd₃Te₄: space group I-43d, 14 atoms in the primitive cell, 33.49 Å³ per atom, 6.68 g/cm³", "Neighbours: Nd has 8 Te (4 at 3.26 and 4 at 3.52 Å). Te has 6 Nd (3 at 3.26 and 3 at 3.52 Å).", "Formation energy: −1.394 eV per atom, from double hcp Nd (space group P6_3/mmc) and trigonal Te (space group P3_121).", "Magnetism: no moments. No lower state came from starting with parallel or opposed spins. Nd's 4f moment is left out, since its 4f electrons are held in the core.", "Band gap (BLYP): none, so it is a metal. The density of states at the Fermi level, averaged over about 0.1 eV, is 0.86 per eV per atom."]}, "run_times": {"this_calculation": ["Our DFT code, BLYP single point, 9 runs (14 atoms): from 10 s (5×5×5 k-mesh, light settings) to 59 s (5×5×5 k-mesh, spin-polarised, light settings) on 4 vCPUs, summing to 4.3 min.", "Our DFT code, BLYP single point, 3 runs (spin-polarised, light settings): from 22 s (14 atoms, 5×5×5 k-mesh) to 1.9 min (28 atoms, 64 k-points) on 16 vCPUs, summing to 3.9 min.", "Our DFT code, BLYP relaxation (14 atoms, 5×5×5 k-mesh, 6 steps): 2.5 min on 4 vCPUs (Intel Xeon).", "Our DFT code, BLYP single point with band energies, 2 runs (14 atoms, 5×5×5 k-mesh, bands at 29 k-points): 59 to 61 s each on 4 vCPUs (Intel Xeon).", "Together these used 98 vCPU-minutes."]}}